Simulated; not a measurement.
{"material": "amorphous Ti₅₈Ni₃₆Y₆", "family": "amorphous metals", "design": {"base": "Ti", "second": "Y", "second_percent": 6, "third": "Ni", "third_percent": 36, "fourth": null, "fourth_percent": 0}, "nominal_atomic_percent": {"Ni": 36.0, "Ti": 58.0, "Y": 6.0}, "method": "One cell of this glass, which learned potentials quenched from the melt and DFT then relaxed. One cell's values scatter about the glass's. So fast a quench leaves more disorder than a real glass has, and the composition may really crystallise or unmix. VASP then calculated the cells in r²SCAN at one k-point, without spin. A cell counts as relaxed if no force is over 0.15 eV/Å. For the moduli, our DFT code relaxed the atoms of this cell further, to a tolerance of 0.01 eV/Å, in r²SCAN at one k-point, at VASP's volume and with spin treated as in VASP. No atom moved by more than 0.05 Å. Our DFT code then relaxed the atoms again under each of six strains, at ±1%. A cell gives no moduli if an atom then moves by over 0.15 Å. One k-point is coarse for a metal, so a finer mesh could move the moduli either way. The moduli are Voigt's averages, an upper bound. Neighbours are counted within the mean of their solid-angle shells, and their means are over the atoms. The mean bond length averages each kind of bond's median. The formation energy is from the elements' crystals and molecules, whose runs had their own cutoff and k-meshes, with no correction.", "check_against_measurements": {"summary": "Against measurements on amorphous metals, this method's mean error, and its root-mean-square error in a change, were: density 3% high and 9% (31 cases); Young's modulus 9% low and 17% (58 cases, and 2 with no value). Over amorphous materials of all sorts, they were 1% high and 2% for 50 bond lengths, and 1% high and 13% for 53 coordination numbers. No formation energy or thermal conductivity was compared. Magnetisations were compared almost only for alloys rich in Fe, Co and Ni. The spins start parallel, so a dilute alloy can keep a moment here and really be no ferromagnet, as Co₄₅Y₅₅ did, with 0.12 T. Moduli for which DFT relaxed the atoms under strain, as here, weren't compared with measurements. In those that were, a learned potential proposed how the atoms shift, which relaxes them less fully, and so gives stiffer values. So this record's method is probably further below measured moduli, on average, than that comparison shows.", "properties": {"density": {"bar": "missed, with an error in a change of 9%, against a bar of 5.5% and 80% for predicting no change", "least_change_taken_as_resolved": "10%"}, "Young's modulus": {"bar": "unchecked", "least_change_taken_as_resolved": "22%"}}}, "atoms_in_the_cell": {"Ni": 36, "Ti": 58, "Y": 6}, "density_g_per_cm3": 5.824, "youngs_modulus_gpa": 73.094, "mean_coordination": 12.06, "mean_bond_length_angstrom": 2.794, "formation_energy_ev_per_atom": -0.167, "bulk_modulus_gpa": 123.917, "shear_modulus_gpa": 26.073, "failures": [], "structure_from_the_learned_potential": {"cubic_cell_side_angstrom": 11.574, "positions_angstrom": {"Ni": [[6.231, 3.582, 10.547], [9.069, 3.93, 1.552], [6.567, 6.877, 3.748], [1.651, 3.938, 5.671], [6.43, 9.852, 6.842], [10.227, 0.772, 4.65], [7.051, 3.057, 3.001], [7.664, 1.333, 4.651], [10.717, 11.467, 2.303], [6.335, 10.819, 4.652], [7.768, 10.203, 8.915], [8.152, 5.304, 6.325], [1.075, 5.511, 2.436], [10.334, 8.744, 4.949], [0.295, 7.803, 3.345], [6.764, 11.4, 10.9], [2.712, 8.847, 3.996], [5.897, 0.866, 6.515], [5.783, 6.586, 9.569], [10.848, 1.374, 7.144], [9.102, 2.999, 7.987], [10.131, 10.812, 8.501], [2.589, 3.062, 9.712], [2.608, 0.551, 3.801], [0.663, 6.253, 7.334], [3.228, 0.729, 8.804], [11.177, 7.002, 9.606], [3.079, 2.873, 0.6], [1.8, 6.265, 10.999], [4.313, 4.024, 5.642], [3.342, 7.847, 6.537], [8.83, 9.644, 6.707], [11.396, 3.796, 7.232], [8.601, 8.197, 0.702], [3.248, 1.957, 5.8], [8.534, 6.669, 10.062]], "Ti": [[7.091, 2.027, 8.858], [9.185, 3.878, 10.278], [11.166, 3.588, 2.987], [0.672, 4.724, 9.402], [4.898, 8.408, 8.247], [11.303, 2.036, 9.434], [3.258, 10.104, 9.922], [1.901, 7.99, 8.657], [8.353, 0.43, 6.802], [5.583, 11.251, 8.677], [2.042, 10.387, 1.44], [6.494, 0.331, 2.216], [10.905, 9.214, 1.552], [11.067, 10.769, 6.226], [2.002, 7.751, 1.68], [5.276, 8.575, 5.11], [9.607, 2.979, 5.589], [8.976, 0.718, 9.966], [3.9, 7.57, 10.987], [9.147, 7.49, 2.957], [1.715, 2.279, 7.645], [1.072, 8.478, 5.848], [9.766, 5.521, 8.049], [4.879, 1.514, 10.737], [5.185, 3.174, 1.577], [3.76, 0.897, 1.732], [0.706, 10.416, 3.876], [3.408, 5.387, 1.55], [7.695, 7.736, 8.115], [5.116, 1.601, 4.215], [8.625, 10.904, 0.863], [0.959, 1.397, 2.018], [6.779, 3.219, 6.084], [0.965, 8.849, 10.901], [5.379, 4.817, 3.671], [4.69, 2.607, 7.98], [1.992, 0.935, 10.911], [5.854, 6.083, 6.31], [9.683, 9.058, 10.316], [1.075, 3.813, 0.46], [6.688, 8.742, 10.704], [11.229, 11.245, 11.266], [4.138, 4.638, 10.632], [2.732, 3.253, 3.41], [8.136, 7.659, 5.388], [0.8, 1.721, 5.008], [4.37, 10.37, 3.226], [9.057, 1.623, 2.728], [6.955, 4.777, 8.611], [6.843, 9.095, 2.342], [8.324, 4.843, 3.831], [0.891, 10.886, 8.679], [4.811, 10.165, 0.586], [4.672, 7.669, 2.308], [10.39, 2.168, 0.428], [7.569, 2.204, 0.396], [10.625, 8.31, 7.644], [8.752, 10.456, 4.015]], "Y": [[6.907, 5.781, 0.73], [3.255, 10.802, 6.383], [3.272, 5.363, 7.82], [2.807, 6.21, 4.516], [10.979, 5.828, 5.034], [10.633, 6.152, 0.591]]}}, "structure_relaxed_by_dft": {"cubic_cell_side_angstrom": 11.563, "positions_angstrom": {"Ni": [[6.219, 3.542, 10.494], [9.102, 3.965, 1.564], [6.691, 6.843, 3.674], [1.788, 4.057, 5.944], [6.367, 9.92, 6.838], [10.253, 0.741, 4.68], [7.07, 3.059, 2.99], [7.674, 1.306, 4.618], [10.742, 11.488, 2.37], [6.311, 10.855, 4.643], [7.734, 10.118, 8.851], [8.205, 5.029, 6.349], [1.032, 5.721, 2.259], [10.33, 8.762, 4.828], [0.553, 7.922, 3.388], [6.757, 11.288, 10.982], [2.804, 8.882, 4.133], [5.833, 0.819, 6.52], [5.807, 6.603, 9.498], [10.764, 1.374, 7.122], [9.019, 3.024, 7.931], [9.988, 10.848, 8.427], [2.524, 3.024, 9.707], [2.607, 0.651, 3.867], [0.706, 6.203, 7.287], [3.153, 0.696, 8.915], [11.249, 6.995, 9.554], [3.049, 2.915, 0.593], [1.736, 6.256, 11.098], [4.4, 4.046, 5.703], [3.36, 7.935, 6.493], [8.765, 9.627, 6.549], [11.365, 3.759, 7.26], [8.58, 8.173, 0.661], [3.243, 2.009, 5.814], [8.571, 6.694, 9.956]], "Ti": [[7.075, 1.965, 8.823], [9.183, 3.877, 10.204], [11.213, 3.691, 2.88], [0.786, 4.723, 9.339], [4.88, 8.431, 8.206], [11.284, 1.946, 9.425], [3.145, 9.996, 9.911], [1.811, 8.009, 8.613], [8.316, 0.406, 6.762], [5.54, 11.175, 8.787], [1.918, 10.512, 1.437], [6.472, 0.362, 2.162], [10.801, 9.241, 1.817], [11.053, 10.747, 6.26], [2.368, 8.035, 1.777], [5.462, 8.568, 5.039], [9.59, 2.956, 5.565], [8.919, 0.67, 10.023], [3.847, 7.487, 10.923], [9.077, 7.386, 2.903], [1.706, 2.184, 7.651], [1.026, 8.465, 5.852], [9.766, 5.619, 8.016], [4.879, 1.478, 10.795], [5.144, 3.195, 1.608], [3.759, 0.955, 1.783], [0.89, 10.508, 3.967], [3.243, 5.42, 1.503], [7.609, 7.696, 8.039], [5.105, 1.61, 4.224], [8.621, 10.923, 0.925], [0.953, 1.449, 2.024], [6.738, 3.102, 6.076], [0.888, 8.731, 10.997], [5.401, 4.789, 3.654], [4.645, 2.53, 7.992], [1.954, 0.921, 10.935], [5.936, 6.028, 6.192], [9.635, 9.096, 10.324], [1.008, 3.772, 0.41], [6.634, 8.737, 10.661], [11.162, 11.185, 11.325], [4.132, 4.57, 10.641], [2.712, 3.324, 3.464], [8.347, 7.419, 5.453], [0.782, 1.913, 5.004], [4.363, 10.314, 3.188], [9.079, 1.642, 2.775], [6.881, 4.715, 8.561], [6.837, 9.174, 2.251], [8.335, 4.846, 3.819], [0.746, 10.715, 8.813], [4.691, 10.124, 0.55], [4.88, 7.59, 2.196], [10.32, 2.152, 0.419], [7.526, 2.279, 0.399], [10.46, 8.314, 7.678], [8.663, 10.394, 3.989]], "Y": [[6.965, 5.725, 0.632], [3.247, 10.813, 6.427], [3.411, 5.469, 7.853], [2.927, 6.27, 4.48], [11.091, 5.776, 4.954], [10.566, 6.129, 0.491]]}}, "run_times": ["tight r²SCAN relaxation in our DFT code, 6 runs (100 atoms): 51 to 118 s each on 16 vCPUs (AMD EPYC, Intel Xeon).", "r²SCAN relaxations in our DFT code at a strain of each sign, 16 runs (100 atoms): 82 to 333 s each on 16 vCPUs (AMD EPYC, Intel Xeon)."]}